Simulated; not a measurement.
{"formula": "MnCoNiSn", "space_group": "F-43m", "property": "Bader charges", "method": {"name": "r²SCAN, with Bader's analysis of the density", "program": "our DFT code", "known_error": "In our tests on over 100 crystals, our DFT code's and VASP's mean charges of an element differed by 0.01 e in the median, and by about 0.3 e at most, in perchlorates, where our DFT code's match a calculation with all the electrons."}, "notes": ["A Bader charge is not an oxidation state: in a salt it's usually smaller, and in an alloy it also counts how the atoms share the space.", "Our own script averages the atoms' charges, and gives any maximum of the density on a bond between two like atoms of a non-metal or metalloid to those atoms.", "Electrons between the atoms, as in an electride, count as an atom's unless the density has a maximum there.", "The values leave out spin–orbit coupling.", "The remaining notes are on the crystal's structure and ground state.", "r²SCAN can give a metal moments that are too large, or that the real one lacks, and can choose the wrong order."], "structure": {"cell": {"a": 6.037}, "sites": [["Mn", "4a", 0, 0, 0], ["Co", "4c", 0.25, 0.25, 0.25], ["Ni", "4d", 0.75, 0.75, 0.75], ["Sn", "4b", 0.5, 0.5, 0.5]], "relaxed_in": "r²SCAN", "starting_structure": "a calculated one from the Alexandria database"}, "values": {"mean_charges_e": {"Mn": 0.61, "Co": -0.28, "Ni": -0.5, "Sn": 0.16}, "mean_basin_volumes_Å3": {"Mn": 11.4, "Co": 13.1, "Ni": 13.5, "Sn": 17.1}}, "ground_state": {"method": "r²SCAN", "program": "our DFT code", "energy_above_hull_meV_per_atom": 0, "magnetic_order": "ferromagnetic"}, "notes_on_the_results": {"notes": ["The remaining notes are on the crystal's structure and ground state.", "The crystal's relaxation began in space group I-4m2 with 4 atoms in the primitive cell, and ended within 0.03 Å of the higher symmetry of space group F-43m."]}, "run_times": {"this_property": ["Our DFT code, r²SCAN single point with Bader charges (4 atoms, 16×16×16 k-mesh, spin-polarised): 3.7 min on 4 vCPUs (Intel Xeon)."]}}